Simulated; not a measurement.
{"formula": "Zr6C5", "space_group": "C2/c", "property": "plasma frequency and Fermi velocity", "method": {"name": "r²SCAN", "program": "The DFT code and BoltzTraP2 26.3.1", "known_error": "In our tests on 28 metals, its plasma frequencies missed the measured ones by 13% in the median and were mostly too high, most of all in the magnets Fe and FeSn, at 1.7 and 2.6 times the measured."}, "notes": ["BoltzTraP2 interpolated the bands from 475 irreducible k-points. The sums over the Fermi surface are at 300 K, without spin–orbit coupling. The plasma frequency is Drude's, unscreened. All electrons are taken to have one mean free path λ, which isn't calculated. Correlations that make electrons heavier are left out."], "structure": {"cell": {"a": 5.778, "b": 10.017, "c": 11.072, "beta": 100.09}, "sites": [["Zr", "8f", 0.1092, 0.0838, 0.123], ["Zr", "8f", 0.1303, 0.4092, 0.1187], ["Zr", "8f", 0.1319, 0.2417, 0.6232], ["C", "4c", 0.25, 0.25, 0], ["C", "4e", 0, 0.2501, 0.25], ["C", "4e", 0, 0.9168, 0.25], ["C", "8f", 0.2474, 0.0841, 0.5001]], "relaxed_in": "r²SCAN", "starting_structure": "a calculated one from the Open Quantum Materials Database"}, "values": {"plasma_frequency_eV": 3.18, "rms_fermi_velocity_1e5_m_per_s": 4.65, "resistivity_times_mean_free_path_1e-16_ohm_m2": 23.4, "lowest_plasma_frequency_eV": 2.69, "highest_plasma_frequency_eV": 3.5, "resistivity_times_mean_free_path_along_best_axis_1e-16_ohm_m2": 19.7, "resistivity_times_mean_free_path_along_worst_axis_1e-16_ohm_m2": 32.2}, "ground_state": {"method": "r²SCAN", "program": "dft", "energy_above_hull_meV_per_atom": 0, "magnetic_order": "none"}, "notes_on_the_results": {"notes": ["The plasma frequency is 3.50 eV at 2° from a, 3.30 along b and 2.69 at 2° from the normal to the ab plane, with a root mean square of 3.18. On their own k-mesh, these sums have 0.26 states per eV and atom at the Fermi level.", "The resistivity times λ is 19.7 × 10⁻¹⁶ Ω m² along a, 21.6 along b and 32.2 normal to the ab plane, with a harmonic mean of 23.4."]}, "run_times": {"this_property": ["r²SCAN single point with band energies, 5 runs (22 atoms, 144 k-points): from 24 s (bands at 78 k-points) to 43 s (bands at 475 k-points) on 16 vCPUs (AMD EPYC), summing to 3.0 min.", "BoltzTraP2, band interpolation and Boltzmann transport, 3 runs (22 atoms, 6 bands): from 3 s (202 irreducible k-points) to 5 s (475 irreducible k-points) on 4 vCPUs (AMD EPYC), summing to 12 s.", "Together these used 48 vCPU-minutes."]}}